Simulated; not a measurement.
{"material": "Fm-3m HoAs(100) on Cmcm BaCu₄S₃(010)", "family": "metals on semiconductors and insulators", "design": {"substrate": "BaCu4S3", "film": "HoAs", "fit": 1}, "method": "One abrupt interface between two stoichiometric slabs in vacuum, at 0 K, with the film strained to the substrate. Indices are on the axes of each space group's standard setting. Each crystal was relaxed beforehand in r²SCAN+rVV10 in VASP. The learned potential PET-MAD ranked its faces and endings, and with D3 chose the arrangement, and but for magnetic metals and some other magnets set the film's thinning and inner displacements and each slab's far face, which DFT holds as they are. r²SCAN+rVV10 in our DFT code (PAW, 480 eV, dipole correction) relaxed up to 6 Å on each side of the interface, and the same atoms of each slab alone, for up to three pairs of endings. The values are those of the pair with the highest work of separation less the cost of its two cuts, which is the potential's less what the bare slabs gain in DFT. Band edges are those of the unstrained bulk crystals in HSE06, plus any spin–orbit shift from r²SCAN in VASP, lined up by the atoms' potentials in each slab's middle, and followed to the interface along any field there.", "check_against_measurements": {"summary": "The barriers were compared with published measurements on 249 pairs, whatever face was measured and with a pair's two barriers related by its measured gap, and were 0.45 eV off for electrons and 0.53 for holes (root mean square), with the largest misses on wide gaps. Their differences between two substrates under one metal beat predicting none, though for electrons only narrowly without the gaps of over 5 eV, but those between two metals on one substrate didn't: they were 0.44 eV off against 0.38, though 70% of those measured at 0.2 eV or more had the right sign. The works were compared with those of 62 pairs, mostly from liquid drops on ceramics or glass and then raised by 28% (the median by which the solid metals' calculated surface energies exceed their liquids' measured surface tensions), and were 0.76 J/m² too high on average, most of all on nitrides, SiC and diamond, and their differences were worse than predicting none (1.04 against 0.54 J/m²). The dipole is unchecked. Where two metals' barriers were calculated to differ by 0.65 eV or more, the measured difference was typically a third of that, so a ranking of metals is the calculation's, and may not hold in real contacts. The 25 electron barriers that were calculated at 0.6 eV or less, with 1.5 eV or more for holes, were 0.5 eV too low on average. About a fifth of the library was added after this comparison: most of its magnets, ordered alloys and semimetals, every crystal of over 24 atoms, and those with Pr, Nd or a noble gas. Eleven electron barriers with those metals, seven of them Cr's, were then 0.77 eV off, or 0.43 without Cr on BN, which was 2.2 eV too low. Three more were stopped unfinished.", "properties": {"electron barrier": {"bar": "missed, with an error in a change of substrate of 0.63 eV, against a bar of 0.40 and 1.31 for predicting no change", "least_change_taken_as_resolved": "0.65 eV"}, "hole barrier": {"bar": "missed, with an error in a change of substrate of 0.80 eV, against a bar of 0.40 and 1.71 for predicting no change", "least_change_taken_as_resolved": "0.8 eV"}}, "failed": {"a barrier's change between two metals on one substrate": "an error of 0.44 eV, against a bar of 0.40 and 0.38 for predicting no change", "work of separation": "an error in a change of 1.04 J/m², against a bar of 0.45 and 0.54 for predicting no change"}}, "known_limit": "Against measurements of liquid metals on crystals with a gap, this method's works of separation did worse than predicting no change. They are those of ideal, clean faces, and can be many times the measured ones, above all on diamond, SiC and nitrides. Where our DFT code holds a lanthanide's 4f shell in the core, it uses pslibrary's PAW files with an added f projector. That projector was set by agreement with VASP, so a repeat in VASP isn't wholly independent. Our DFT code often warns that a k-mesh, which is shifted off Γ, lacks the crystal's symmetry. For 107 bulk crystals with that warning, the HSE06 gaps were within 0.1 eV of VASP's. Its effect on the slabs is untested.", "warnings": ["The 4f electrons of Ho are held in the core, as for a trivalent atom, by pslibrary's PAW files with an added f projector that was set by agreement with VASP.", "Nothing tests how far the two crystals would react in time, or whether this interface could be grown. Other faces, endings or oxygen contents can give very different values."], "caution": "Some of these results are doubtful; see the notes after them.", "substrate": {"formula": "BaCu4S3", "space_group": "Cmcm", "lattice_lengths_A": [3.927, 14.27, 10.082], "face": "(010)", "cells_in_the_ending": 1, "outer_planes_before_relaxing": "Ba, S₂ at 1.5 Å, Cu₂ at 2.3 Å, S at 2.8 Å (the cut goes through a plane of Ba₂, and leaves it partly filled, with Ba)", "on_the_relaxed_bare_face": "each element's outermost atom lies at a depth of 0.0 Å for Ba, 0.5 Å for S and 1.2 Å for Cu", "hse06_gap_eV": 0.87, "r2scan_rvv10_gap_without_spin_orbit_coupling_eV": 0.17, "spin_orbit_coupling_included": true, "bare_ionisation_energy_eV": 3.26, "bare_electron_affinity_eV": 2.4}, "film": {"formula": "HoAs", "space_group": "Fm-3m", "lattice_lengths_A": [5.763, 5.763, 5.763], "face": "(100)", "cells_in_the_ending": 1, "outer_planes_before_relaxing": "HoAs, HoAs at 2.9 Å", "on_the_relaxed_bare_face": "each element's outermost atom lies at a depth of 0.0 Å for As and 0.2 Å for Ho", "note": "The lattice lengths are the unstrained crystal's, and the bare levels the strained film's.", "bare_work_function_eV": 4.01}, "fit": "5 cells of HoAs(100) on 2 of BaCu₄S₃(010), with [011] along [100], in 79.2 Å² and 168 atoms; the film is strained by −1.0% and −3.6% in the plane and +0.8% along its normal", "values": {"electron_barrier_eV": -0.05, "hole_barrier_eV": 0.92, "work_of_separation_J_per_m2": 0.81, "shortest_distance_across_A": 2.39, "interface_dipole_eV": 1.66}, "standard_errors": {"electron_barrier_eV": 0.2, "hole_barrier_eV": 0.2, "interface_dipole_eV": 0.2}, "definitions": {"electron_barrier_eV": "The substrate's conduction edge less the Fermi level.", "hole_barrier_eV": "The Fermi level less the substrate's valence edge.", "work_of_separation_J_per_m2": "The energy to part the interface into two relaxed slabs, with the film still strained.", "shortest_distance_across_A": "The shortest distance between an atom of the substrate and one of the film.", "interface_dipole_eV": "How far joining raises the film's levels against the substrate's, from where a common vacuum level puts them.", "standard_errors": "Rough allowances for tied endings, a field in a slab, charge in r²SCAN's bands or a semimetal's gap on the k-mesh. They aren't statistical, and leave out the method's own error."}, "search": ["the learned potential PET-MAD, with D3's dispersion, relaxed 32 placings, and has a work of separation of 0.84 J/m² for this one", "BaCu₄S₃ ends, before relaxing and in one cell of its face, in Ba, S₂ at 1.5 Å, Cu₂ at 2.3 Å, S at 2.8 Å (the cut goes through a plane of Ba₂, and leaves it partly filled, with Ba)", "HoAs ends, before relaxing and in one cell of its face, in HoAs, HoAs at 2.9 Å", "the potential has no spin, and was given Y in place of Ho"], "other_endings": [], "bonding": "shortest distance across 2.39 Å (As–Cu, the film's atom first); contacts within 1.17 times their covalent radii and 0.7 Å of both atoms' shortest: As–Cu 2.5 per nm² at 2.39–2.40 Å, Ho–S 3.8 per nm² at 2.68–2.94 Å, As–Ba 2.5 per nm² at 3.16 Å", "structure": {"cell_A": [[3.927, 0.0, 0.0], [0.0, 20.164, 0.0], [0.0, 0.0, 51.2]], "symbols": "Ba S S Cu Cu S Cu Cu Cu Cu S Cu Cu S S Ba Ba S S Cu Cu S Cu Cu Cu Cu S Cu Cu S S Ba Ba S S Cu Cu S Cu Cu Cu Cu S Cu Cu S S Ba Ba S S Cu Cu S Cu Cu Cu Cu S Cu Cu S S Ba Ba S S Cu Cu S Cu Cu Cu Cu S Cu Cu S S Ba Ba S S Cu Cu S Cu Cu Cu Cu S Cu Cu S S Ba Ba S S Cu Cu S Cu Cu Cu Cu S Cu Cu S S Ba Ba S S Cu Cu S Cu Cu Cu Cu S Cu Cu S S Ba Ho As Ho As Ho As Ho As Ho As Ho As Ho As Ho As Ho As Ho As Ho As Ho As Ho As Ho As Ho As Ho As Ho As Ho As Ho As Ho As", "substrate_atoms": 128, "positions_from_the_learned_potential_A": [[1.96, 7.56, 6.51], [3.92, 9.79, 7.01], [3.92, 5.33, 7.0], [1.96, 0.53, 7.76], [1.96, 4.51, 7.75], [1.96, 2.52, 8.78], [3.93, 6.29, 9.08], [0.01, 8.84, 9.08], [3.92, 3.77, 9.28], [3.92, 1.28, 9.28], [1.96, 7.56, 9.85], [1.96, 9.84, 10.5], [1.96, 5.28, 10.5], [0.0, 0.51, 11.38], [0.0, 4.53, 11.38], [0.0, 7.56, 12.75], [1.96, 2.52, 12.85], [1.96, 9.57, 14.22], [1.96, 5.55, 14.22], [0.0, 0.22, 15.04], [0.0, 4.82, 15.04], [0.0, 2.52, 15.54], [1.96, 6.32, 16.34], [1.96, 8.8, 16.34], [1.96, 3.76, 16.39], [1.96, 1.28, 16.39], [0.0, 7.56, 17.19], [3.93, 9.86, 17.7], [3.93, 5.26, 17.7], [1.96, 0.51, 18.52], [1.96, 4.53, 18.52], [1.96, 7.56, 19.89], [3.93, 2.52, 19.98], [0.0, 9.57, 21.36], [0.0, 5.55, 21.36], [1.96, 0.22, 22.18], [1.96, 4.82, 22.18], [1.96, 2.52, 22.68], [3.93, 6.32, 23.48], [3.93, 8.8, 23.48], [0.0, 3.76, 23.53], [0.0, 1.28, 23.53], [1.96, 7.56, 24.33], [1.96, 9.86, 24.83], [1.96, 5.26, 24.83], [3.93, 0.51, 25.65], [3.93, 4.53, 25.65], [0.0, 7.56, 27.02], [1.96, 2.52, 27.12], [1.96, 9.57, 28.49], [1.96, 5.55, 28.49], [3.92, 0.11, 29.36], [0.0, 4.9, 29.37], [3.91, 2.56, 29.82], [1.96, 6.59, 30.48], [1.96, 9.11, 30.96], [1.97, 4.02, 30.69], [1.95, 1.4, 30.51], [0.0, 7.68, 31.13], [0.0, 8.23, 33.5], [3.92, 5.74, 32.24], [1.95, 0.17, 32.47], [1.96, 4.8, 32.84], [3.92, 2.41, 32.94], [1.96, 17.65, 6.51], [3.92, 19.87, 7.01], [3.92, 15.42, 7.0], [1.96, 10.61, 7.76], [1.96, 14.59, 7.75], [1.96, 12.6, 8.78], [3.93, 16.37, 9.08], [0.01, 18.92, 9.08], [3.92, 13.85, 9.28], [3.92, 11.36, 9.28], [1.96, 17.64, 9.85], [1.96, 19.92, 10.5], [1.96, 15.36, 10.5], [0.0, 10.59, 11.38], [0.0, 14.61, 11.38], [0.0, 17.64, 12.75], [1.96, 12.6, 12.85], [1.96, 19.65, 14.22], [1.96, 15.64, 14.22], [0.0, 10.3, 15.04], [0.0, 14.9, 15.04], [0.0, 12.6, 15.54], [1.96, 16.4, 16.34], [1.96, 18.89, 16.34], [1.96, 13.84, 16.39], [1.96, 11.36, 16.39], [0.0, 17.64, 17.19], [3.93, 19.94, 17.7], [3.93, 15.35, 17.7], [1.96, 10.59, 18.52], [1.96, 14.61, 18.52], [1.96, 17.64, 19.89], [3.93, 12.6, 19.98], [0.0, 19.65, 21.36], [0.0, 15.64, 21.36], [1.96, 10.3, 22.18], [1.96, 14.9, 22.18], [1.96, 12.6, 22.68], [3.93, 16.4, 23.48], [3.93, 18.89, 23.48], [0.0, 13.84, 23.53], [0.0, 11.36, 23.53], [1.96, 17.64, 24.33], [1.96, 19.94, 24.83], [1.96, 15.35, 24.83], [3.93, 10.59, 25.65], [3.93, 14.61, 25.65], [0.0, 17.64, 27.02], [1.96, 12.6, 27.12], [1.96, 19.65, 28.49], [1.96, 15.64, 28.49], [3.93, 9.8, 29.58], [0.0, 15.02, 29.47], [0.0, 12.69, 29.75], [2.02, 16.43, 30.65], [1.92, 18.9, 30.61], [1.97, 13.85, 30.75], [1.96, 11.41, 29.97], [0.05, 17.02, 31.71], [3.89, 19.18, 32.23], [0.02, 15.43, 33.47], [1.97, 9.52, 33.19], [1.98, 14.16, 33.0], [0.01, 11.76, 32.7], [0.01, 11.59, 44.53], [1.97, 13.61, 44.69], [1.97, 13.61, 41.71], [0.01, 11.59, 41.68], [0.01, 11.61, 38.76], [1.97, 13.62, 38.76], [1.97, 13.69, 35.74], [0.01, 11.65, 35.91], [0.01, 7.56, 44.53], [1.97, 9.58, 44.69], [1.97, 9.57, 41.71], [0.01, 7.56, 41.68], [0.01, 7.56, 38.71], [1.97, 9.58, 38.77], [1.97, 9.57, 35.82], [0.0, 7.49, 35.79], [0.01, 3.53, 44.53], [1.97, 5.54, 44.69], [1.97, 5.54, 41.71], [0.01, 3.53, 41.68], [0.01, 3.57, 38.8], [1.97, 5.55, 38.71], [1.97, 5.47, 35.61], [0.0, 3.45, 35.94], [0.01, 19.66, 44.53], [1.97, 1.51, 44.69], [1.97, 1.51, 41.71], [0.01, 19.66, 41.68], [0.01, 19.63, 38.79], [1.97, 1.51, 38.88], [1.97, 1.45, 36.15], [0.0, 19.68, 35.81], [0.01, 15.63, 44.53], [1.97, 17.64, 44.69], [1.97, 17.64, 41.71], [0.01, 15.62, 41.68], [0.01, 15.62, 38.74], [1.97, 17.64, 38.74], [1.97, 17.68, 35.81], [0.0, 15.7, 35.87]], "relaxed_positions_A": [[1.96, 7.56, 6.51], [3.92, 9.79, 7.01], [3.92, 5.33, 7.0], [1.96, 0.53, 7.76], [1.96, 4.51, 7.75], [1.96, 2.52, 8.78], [3.93, 6.29, 9.08], [0.01, 8.84, 9.08], [3.92, 3.77, 9.28], [3.92, 1.28, 9.28], [1.96, 7.56, 9.85], [1.96, 9.84, 10.5], [1.96, 5.28, 10.5], [0.0, 0.51, 11.38], [0.0, 4.53, 11.38], [0.0, 7.56, 12.75], [1.96, 2.52, 12.85], [1.96, 9.57, 14.22], [1.96, 5.55, 14.22], [0.0, 0.22, 15.04], [0.0, 4.82, 15.04], [0.0, 2.52, 15.54], [1.96, 6.32, 16.34], [1.96, 8.8, 16.34], [1.96, 3.76, 16.39], [1.96, 1.28, 16.39], [0.0, 7.56, 17.19], [3.93, 9.86, 17.7], [3.93, 5.26, 17.7], [1.96, 0.51, 18.52], [1.96, 4.53, 18.52], [1.96, 7.56, 19.89], [3.93, 2.52, 19.98], [0.0, 9.57, 21.36], [0.0, 5.55, 21.36], [1.96, 0.22, 22.18], [1.96, 4.82, 22.18], [1.96, 2.52, 22.68], [3.93, 6.32, 23.48], [3.93, 8.8, 23.48], [0.0, 3.76, 23.53], [0.0, 1.28, 23.53], [1.96, 7.56, 24.33], [1.96, 9.86, 24.83], [1.96, 5.26, 24.83], [3.93, 0.51, 25.65], [3.93, 4.53, 25.65], [0.0, 7.56, 27.02], [1.96, 2.52, 27.12], [1.96, 9.57, 28.49], [1.96, 5.55, 28.49], [3.92, 0.1, 29.39], [0.0, 4.94, 29.4], [3.92, 2.56, 29.82], [1.97, 6.5, 30.56], [1.97, 9.08, 30.9], [1.97, 3.94, 30.67], [1.95, 1.35, 30.51], [0.0, 7.66, 31.17], [0.01, 8.29, 33.54], [3.92, 5.8, 32.38], [1.94, 0.15, 32.5], [1.96, 4.79, 32.83], [3.92, 2.4, 32.98], [1.96, 17.65, 6.51], [3.92, 19.87, 7.01], [3.92, 15.42, 7.0], [1.96, 10.61, 7.76], [1.96, 14.59, 7.75], [1.96, 12.6, 8.78], [3.93, 16.37, 9.08], [0.01, 18.92, 9.08], [3.92, 13.85, 9.28], [3.92, 11.36, 9.28], [1.96, 17.64, 9.85], [1.96, 19.92, 10.5], [1.96, 15.36, 10.5], [0.0, 10.59, 11.38], [0.0, 14.61, 11.38], [0.0, 17.64, 12.75], [1.96, 12.6, 12.85], [1.96, 19.65, 14.22], [1.96, 15.64, 14.22], [0.0, 10.3, 15.04], [0.0, 14.9, 15.04], [0.0, 12.6, 15.54], [1.96, 16.4, 16.34], [1.96, 18.89, 16.34], [1.96, 13.84, 16.39], [1.96, 11.36, 16.39], [0.0, 17.64, 17.19], [3.93, 19.94, 17.7], [3.93, 15.35, 17.7], [1.96, 10.59, 18.52], [1.96, 14.61, 18.52], [1.96, 17.64, 19.89], [3.93, 12.6, 19.98], [0.0, 19.65, 21.36], [0.0, 15.64, 21.36], [1.96, 10.3, 22.18], [1.96, 14.9, 22.18], [1.96, 12.6, 22.68], [3.93, 16.4, 23.48], [3.93, 18.89, 23.48], [0.0, 13.84, 23.53], [0.0, 11.36, 23.53], [1.96, 17.64, 24.33], [1.96, 19.94, 24.83], [1.96, 15.35, 24.83], [3.93, 10.59, 25.65], [3.93, 14.61, 25.65], [0.0, 17.64, 27.02], [1.96, 12.6, 27.12], [1.96, 19.65, 28.49], [1.96, 15.64, 28.49], [3.93, 9.88, 29.55], [0.01, 15.04, 29.46], [0.01, 12.69, 29.74], [2.06, 16.42, 30.65], [1.9, 18.92, 30.63], [1.98, 13.85, 30.76], [1.97, 11.42, 30.02], [0.08, 17.01, 31.69], [3.88, 19.16, 32.24], [0.03, 15.44, 33.5], [1.97, 9.54, 33.15], [1.98, 14.17, 33.0], [0.01, 11.79, 32.74], [0.0, 11.61, 44.5], [1.97, 13.63, 44.66], [1.97, 13.62, 41.68], [0.0, 11.61, 41.65], [0.0, 11.62, 38.74], [1.97, 13.63, 38.77], [1.97, 13.72, 35.79], [0.01, 11.66, 35.89], [0.0, 7.58, 44.5], [1.97, 9.59, 44.66], [1.97, 9.59, 41.68], [0.0, 7.58, 41.65], [0.0, 7.58, 38.7], [1.97, 9.59, 38.76], [1.97, 9.58, 35.82], [0.0, 7.5, 35.79], [0.0, 3.55, 44.5], [1.97, 5.56, 44.66], [1.97, 5.56, 41.68], [0.0, 3.54, 41.65], [0.0, 3.59, 38.81], [1.97, 5.57, 38.72], [1.97, 5.47, 35.69], [0.0, 3.46, 35.95], [0.0, 19.68, 44.5], [1.97, 1.53, 44.66], [1.97, 1.53, 41.68], [0.0, 19.67, 41.65], [0.0, 19.64, 38.81], [1.97, 1.52, 38.88], [1.97, 1.47, 36.19], [0.0, 19.71, 35.81], [0.0, 15.64, 44.5], [1.97, 17.66, 44.66], [1.97, 17.66, 41.68], [0.0, 15.64, 41.65], [0.0, 15.62, 38.75], [1.97, 17.66, 38.76], [1.97, 17.72, 35.9], [0.0, 15.74, 35.89]], "largest_force_eV_per_A": 0.058}, "notes_on_the_results": {"warnings": ["BaCu₄S₃'s bare levels, and so the dipole, are those of its partly filled plane, and may be far from a real surface's. So may the line-up, where the crystals hardly bond.", "The Fermi level has reached r²SCAN's own conduction band, whose carriers hold it back, so the barriers are less sure. The edges are read just behind the relaxed atoms.", "A negative barrier's size isn't reliable, since the edges were corrected after the charge had settled, and the k-mesh misses the band's extremum. It means that there is little or no barrier, and that the other is about the gap.", "HoAs has few states at its Fermi level, which its faces, strain or doping can therefore move, and it's calculated without spin–orbit coupling.", "The joined cell has rearranged, moving an atom of Cu in BaCu₄S₃ by 2.2 Å, and another search could end elsewhere.", "The calculated cell of BaCu₄S₃ differs in shape from its measured one by over 5%, so the fit and the strains may not be the real crystal's."]}, "run_times": ["structure search with the learned potential PET-MAD and D3 (168 atoms): 302 s on 16 vCPUs (AMD EPYC).", "r²SCAN+rVV10 potentials and edges of a bulk crystal in our DFT code (16 atoms): 7 s on 16 vCPUs (AMD EPYC).", "HSE06 band edges of a bulk crystal in our DFT code (16 atoms): 11 s on 16 vCPUs (AMD EPYC).", "r²SCAN+rVV10 relaxation of a slab in our DFT code, 3 runs (40 to 168 atoms): 61 to 1,393 s each on 16 vCPUs (AMD EPYC, Intel Xeon).", "r²SCAN+rVV10 single point of a slab in our DFT code, 2 runs (128 to 168 atoms): 178 to 724 s each on 60 vCPUs (Intel Xeon).", "r²SCAN+rVV10 single point of a slab in our DFT code (40 atoms): 60 s on 16 vCPUs (Intel Xeon)."]}